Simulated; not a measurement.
{"formula": "Co4GaS8", "space_group": "F-43m", "property": "magnetic moments under pressure", "method": {"name": "r²SCAN, from cells of slightly less and more volume with the shape and atoms relaxed, at 0 K", "program": "dft", "known_error": "In our tests of r²SCAN on three strongly magnetic metals, the net moment's fall with pressure was within 12% of the measured one in two of them, but three times too small in YFe₂, and in 29 crystals whose d ln m/d ln V was 1 or more, another meta-GGA found no magnetic order in half, and typically differed by a factor of two in the rest."}, "caution": "Some of these results are doubtful; see the notes after them.", "values": {"log_moment_slope_with_log_volume": 0.42, "hydrostatic_bulk_modulus_GPa": 85.4}, "structure": {"cell": {"a": 9.529}, "sites": [["Co", "16e", 0.3793, 0.3793, 0.3793], ["Ga", "4a", 0, 0, 0], ["S", "16e", 0.1383, 0.1383, 0.1383], ["S", "16e", 0.6109, 0.6109, 0.6109]], "relaxed_in": "r²SCAN", "starting_structure": "a guess, made by putting other elements into a structure that a learned potential had relaxed, and scaling its cell"}, "ground_state": {"method": "r²SCAN", "program": "dft", "energy_above_hull_meV_per_atom": 42, "magnetic_order": "ferromagnetic", "kind_of_order_is_decided_in_this_method": false}, "notes_on_the_results": {"notes": ["With 2% less and more volume (steps of 0.02 in ln V), and the shape and atoms relaxed, in the same magnetic order, the pressure changes by +1.79 and −1.63 GPa, which is a bulk modulus of 85.4 GPa.", "The integral of the spin density's size, which is 0.08 μB per atom, changes by −0.79% when squeezed and by +0.87% when stretched, so d ln m/d ln V is 0.42. The net moment changes by −0.008 and +0.008 μB per formula unit.", "Its elastic constants didn't settle whether the structure is mechanically stable, and these results are for it with its symmetry kept.", "The remaining notes are on the crystal's structure and ground state.", "The magnetic order is undecided, since the lowest states are too close to rank with confidence. DFT often gives a metal weak moments that the real one lacks, so this one's may not be real.", "The ground state's Fermi level lies less than 0.1 eV below a gap of about 0.8 eV, with 1 hole between them for every 13 atoms."]}, "run_times": {"this_property": ["r²SCAN relaxation in a fixed cell, 3 runs (13 atoms, 432 k-points, spin-polarised): from 20 s (1 step) to 34 s (4 steps) on 16 vCPUs (Intel Xeon), summing to 85 s."]}}